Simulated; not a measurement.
{"formula": "AlNbVO6", "space_group": "P4_2nm", "property": "relaxed structure and formation energy", "method": {"name": "r²SCAN+U (U = 1 eV on V)", "program": "dft", "known_error": "On oxides and halides with a U in our tests, it missed measured formation enthalpies by 0.03 eV per atom and volumes by 1% on average. Its competing phases and elements may have used any of our builds. Put on one zero, their energies agreed within 0.13 meV per atom in nine of ten, but about one magnetic run in fifty ended in another state."}, "notes": ["A learned potential took the relaxation's first steps, and DFT finished it. No distortion of lower symmetry was looked for, except any that an order of spins or orbitals brings, so the crystal may be unstable against one.", "The hull is built from a list of measured and predicted phases of these elements, in the same method. Most of those were relaxed by a learned potential and then loosely by DFT, which in a few left the potential's cell as it was.", "The energies of the metals with a U, and of O₂, F₂ and Cl₂, each have a shift that is fitted to measured formation enthalpies.", "A label such as O1 counts that element's sites, in the structure's order.", "The formation energy is relative to fcc Al, bcc Nb, V's fitted energy and O₂'s fitted energy.", "Our list of phases has no other structure of this formula, so none was compared.", "In our tests on six oxides and oxyhalides of Ti or V with one d electron, the gap in r²SCAN with a U was 0.1 to 0.7 eV too narrow in three, but about 0.8 too wide in the three whose measured gaps are only 0.1 to 0.2 eV.", "r²SCAN+U can choose the wrong magnetic order, or give one to a crystal that really has none.", "A U can give moments to a compound with one d electron that really has none, as it does the metal SrVO₃, and VO₂, whose ions really pair."], "caution": "Some of these results are doubtful; see the notes after them.", "values": {"formation_energy_eV_per_atom": -2.913, "energy_above_hull_meV_per_atom": 36, "band_gap_eV": 1.5, "gap_is_direct": false, "least_direct_gap_eV": 1.54, "density_g_per_cm3": 4.87, "volume_Å3_per_atom": 10.12, "magnetic_order": "antiferromagnetic", "kind_of_order_is_decided_in_this_method": true, "net_moment_μB_per_formula_unit": 0.0, "dimensions_of_bonding": 3, "is_polar": true, "nearest_neighbours_Å": {"Al–O": 1.89, "V–O": 1.91, "Nb–O": 1.93}, "neighbours": {"Al": "6 O (2 at 1.89, 2 at 1.90 and 2 at 1.93 Å) [AlO₆ octahedron, angles 80 to 98°]", "Nb": "6 O (2 at 1.93, 2 at 1.98 and 2 at 2.05 Å) [NbO₆ octahedron, angles 79 to 98°]", "V": "6 O (4 at 1.91 and 2 at 2.01 Å) [VO₆ octahedron, angles 80 to 100°]", "O1": "1 Al at 1.90 Å, 1 V at 1.91 Å and 1 Nb at 1.98 Å", "O2": "1 V at 1.91 Å, 1 Al at 1.93 Å and 1 Nb at 2.05 Å", "O3": "1 Al at 1.89 Å, 1 Nb at 1.93 Å and 1 V at 2.01 Å"}, "shortest_distances_of_other_pairs_Å": {"Al–V": 2.93, "Nb–V": 2.94, "Al–Nb": 3.01}, "lowest_mixture_of_other_formulas": [{"formula": "AlNbO4", "space_group": "C2/m", "share_of_atoms": 0.667, "formation_energy_eV_per_atom": -3.19, "structure_is_from": "the Materials Project"}, {"formula": "VO2", "space_group": "P2_1/c", "share_of_atoms": 0.333, "formation_energy_eV_per_atom": -2.465, "structure_is_from": "our own calculations"}], "energy_above_that_mixture_meV_per_atom": 36}, "structure": {"cell": {"a": 4.53, "c": 8.875}, "sites": [["Al", "2a", 0, 0, 0], ["Nb", "2a", 0, 0, 0.3392], ["V", "2a", 0, 0, 0.6703], ["O", "4c", 0.1903, 0.1903, 0.8354], ["O", "4c", 0.2026, 0.2026, 0.1603], ["O", "4c", 0.2044, 0.2044, 0.4982]], "relaxed_in": "r²SCAN+U (U = 1 eV on V)", "before_relaxation": {"source": "a calculated one from the Alexandria database", "space_group": "P4_2nm", "cell": {"a": 4.598, "c": 8.987}, "sites": [["Al", "2a", 0, 0, 0], ["Nb", "2a", 0, 0, 0.339], ["V", "2a", 0, 0, 0.6701], ["O", "4c", 0.1895, 0.1895, 0.8364], ["O", "4c", 0.2011, 0.2011, 0.1599], ["O", "4c", 0.2049, 0.2049, 0.4982]]}}, "notes_on_the_results": {"notes": ["Through its 6 O, Al shares edges with 1 Nb and 1 V, and corners with 4 Nb and 4 V. Through its 6 O, Nb shares edges with 1 Al and 1 V, and corners with 4 Al and 4 V. Through its 6 O, V shares edges with 1 Al and 1 Nb, and corners with 4 Al and 4 Nb.", "Occupations of the d shells' natural orbitals, out of 1 for each spin, with U = 1 eV on V: V, majority 0.98, 0.35, 0.30, 0.23, 0.22 and minority 0.30, 0.29, 0.18, 0.17, 0.09.", "The electrons with a U may settle in several states, and this is the lowest that a search found in this cell.", "The band gap is indirect, from R to a point near k = (0.27, 0.27, 0). The least direct gap lies at R. Here k is in the reciprocal axes of the conventional cell."]}, "run_times": {"relaxation_and_ground_state": ["The learned potential PET-OMat, first guess at the structure, which DFT may not use (18 atoms): 7 s on 4 vCPUs (AMD EPYC).", "r²SCAN+U single point, 11 runs: from 9 s (18 atoms, 75 k-points, light settings) to 38 s (18 atoms, 192 k-points, spin-polarised) on 4 vCPUs (AMD EPYC), summing to 3.8 min.", "r²SCAN+U single point, 4 runs (spin-polarised): from 13 s to 20 s (both of those: 36 atoms, 32 k-points, light settings) on 16 vCPUs (AMD EPYC), summing to 68 s.", "r²SCAN+U search for the lowest filling of the orbitals, 2 runs (18 atoms, 18 k-points, spin-polarised, light settings): 13 to 51 s each on 4 vCPUs (AMD EPYC).", "r²SCAN+U relaxation (18 atoms, 75 k-points, spin-polarised, 7 steps): 21 s on 16 vCPUs (AMD EPYC).", "r²SCAN+U single point with band energies, 4 runs (18 atoms, 192 k-points, spin-polarised): from 13 s (bands at 10 k-points) to 33 s (bands at 50 k-points) on 16 vCPUs (AMD EPYC), summing to 91 s.", "Together these used 68 vCPU-minutes."]}}